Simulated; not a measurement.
{"formula": "MgPdAl", "space_group": "Imma", "property": "electric field gradients and quadrupole couplings", "method": {"name": "r²SCAN", "program": "our DFT code", "known_error": "In our tests on 74 crystals, 83 quadrupole couplings of various elements lay typically 10% from the measured ones, and within 25% four times in five, though small ones can be far off."}, "notes": ["The gradients are for atoms at rest. Vzz is the tensor's principal value of largest size. A coupling is the size of eQVzz/h, for the isotope's tabulated quadrupole moment Q (Stone, IAEA, INDC(NDS)-0833, 2021).", "The gradient at Pd is what is left of large parts that cancel. In our repeats of gradients over 0.3 × 10²¹ V/m² that passed our other checks, our DFT code's and VASP's sizes differed by over a quarter at 3 of 36 sites of Pd and 12 of 55 of Pt."], "caution": "Some of these results are doubtful; see the notes after them.", "values": {"sites": {"Mg": {"Vzz_1e21_V_per_m2": -0.58, "asymmetry": 0.99, "isotope": "25Mg", "quadrupole_coupling_size_MHz": 2.79, "highest_NQR_line_MHz": 0.739}, "Pd": {"Vzz_1e21_V_per_m2": -8.28, "asymmetry": 0.02, "isotope": "105Pd", "quadrupole_coupling_size_MHz": 132, "highest_NQR_line_MHz": 39.6}, "Al": {"Vzz_1e21_V_per_m2": -2.55, "asymmetry": 0.1, "Vzz_axis": "at 33° to its shortest bond (to Pd)", "isotope": "27Al", "quadrupole_coupling_size_MHz": 9.02, "highest_NQR_line_MHz": 2.7}}}, "structure": {"cell": {"a": 5.194, "b": 5.447, "c": 7.015}, "sites": [["Mg", "4e", 0, 0.25, 0.6339], ["Pd", "4a", 0, 0, 0], ["Al", "4c", 0.25, 0.25, 0.25]], "relaxed_in": "r²SCAN", "starting_structure": "a calculated one from the Alexandria database"}, "ground_state": {"method": "r²SCAN", "program": "our DFT code", "energy_above_hull_meV_per_atom": 19, "magnetic_order": "none"}, "notes_on_the_results": {"notes": ["Among the atoms of Al, Vzz lies along 2 different directions.", "By Löwdin's projections, Al's p orbital along the axis of Vzz holds 0.92 electrons, and the two across it 0.97 each on average. These counts move charge from anions to cations, so they compare only between sites with like neighbours, and to about 0.03 electron. In our tests an imbalance of under 0.2 electron followed the gradient poorly.", "At Mg and Pd, a coarser mesh of k-points may change the gradient by up to a quarter, or by 0.04 × 10²¹ V/m² where it is small.", "Where the asymmetry is near 1, Vzz's sign and axis say little."]}, "run_times": {"this_property": ["Our DFT code, r²SCAN single point with electric field gradients, 2 runs (6 atoms): 7 s (2,000 k-points) and 12 s (16×16×16 k-mesh) on 16 vCPUs (AMD EPYC).", "Our DFT code, r²SCAN single point (6 atoms, 10×10×10 k-mesh): 16 s on 4 vCPUs (AMD EPYC).", "Together these used 6.1 vCPU-minutes."]}}